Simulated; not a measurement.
{"formula": "InGaHfF6", "space_group": "C2", "property": "refractive index and optical absorption", "method": {"name": "r²SCAN by independent particles, moved to HSE06's gap, without excitons, local fields, phonons or spin–orbit coupling", "program": "dft", "known_error": "In our tests on 54 crystals with direct gaps over 1.2 eV, it missed the refractive index measured below the gap by 3% on average, while Abbe numbers were about a quarter too high, and absorption near the edge was often only half the measured."}, "notes": ["The onsets rest on HSE06's gap, which is too narrow in such halides, and leave out excitons, which lower a real edge and so take back part of that error. In our tests on five, that gap lay from 1.5 eV under the measured edge of absorption to 0.3 above it.", "Coordinates of k are in the reciprocal axes of the conventional cell.", "The remaining notes are on the crystal's structure and ground state.", "The gap of a halide in r²SCAN is typically 25 to 35% too narrow, by our tests."], "caution": "The crystal's structure or ground state is in some doubt; see the notes after the results.", "structure": {"cell": {"a": 6.009, "b": 11.808, "c": 5.027, "beta": 87.19}, "sites": [["In", "2a", 0, 0, 0], ["Ga", "2b", 0, 0.348, 0.5], ["Hf", "2b", 0, 0.6941, 0.5], ["F", "4c", 0.1229, 0.5785, 0.2514], ["F", "4c", 0.1261, 0.8201, 0.2625], ["F", "4c", 0.2034, 0.2063, 0.3262]], "relaxed_in": "r²SCAN", "starting_structure": "a calculated one from the Alexandria database"}, "values": {"refractive_index_at_long_wavelengths": 1.68, "electronic_permittivity": 2.82, "refractive_index_at_589_nm": 1.72, "refractive_index_at_589_nm_by_polarisation": {"along b": 1.7, "at 38° from c": 1.72, "at 40° from a": 1.75}, "birefringence_at_long_wavelengths": 0.032, "birefringence_at_589_nm": 0.043, "abbe_number": 21, "onset_of_direct_absorption_at_1_per_μm_eV": 4.97, "onset_above_band_gap_eV": 0.46, "onset_of_direct_absorption_at_10_per_μm_eV": 4.98, "direct_absorption_at_589_nm_per_μm": 0, "efficiency_of_an_ideal_solar_cell_0.5_μm_thick_by_direct_absorption_percent": 0.0}, "ground_state": {"method": "r²SCAN", "program": "dft", "energy_above_hull_meV_per_atom": 167, "magnetic_order": "none"}, "notes_on_the_results": {"notes": ["Every transition is moved up by 0.70 eV, which makes the least direct gap 4.97 eV, as in HSE06. The band gap in HSE06 is 4.51 eV, and without phonons nothing is absorbed between the two.", "The transition across r²SCAN's least direct gap, at a point near k = (0.46, 0.21, −0.48), is allowed: its Kane energy 2|p|²/m is 1.06 eV, as a mean over polarisations. Another strong transition lies only 0.09 eV higher, and isn't counted.", "The polarisations' onsets lie close together: their spread, from where one reaches 1 per μm to where all do, is 0.01 eV.", "Up to 12 eV, the mean ε₂, smoothed, has peaks of 4.7 at 5.2 eV, 3.0 at 6.3 eV, 2.1 at 8.3 eV and 3.4 at 10.0 eV.", "The remaining notes are on the crystal's structure and ground state.", "The crystal's relaxation moved far from the starting structure."]}, "run_times": {"this_property": ["HSE06 single point with band energies (9 atoms, 36 k-points, bands at 6 k-points): 34 s on 16 vCPUs (AMD EPYC).", "r²SCAN single point with independent-particle optics, 2 runs (9 atoms, 90 k-points): 26 s (1 k-point for the optics, 24 empty bands) and 11 min (40 empty bands) on 4 vCPUs (AMD EPYC).", "Together these used 55 vCPU-minutes."]}}